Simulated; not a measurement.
{"material": "amorphous SiO₂/largely crystalline HfO₂ with an oxide layer of 75% Li and 25% Th", "family": "dipole layers between amorphous silica and largely crystalline hafnia", "design": {"dopant": "Th", "codopant": "Li", "share": 75}, "added_cations_1e14_per_cm2": {"Li": 5.44, "Th": 1.81}, "method": "Learned potentials made this structure. NEP89 quenched the two films, and PET-MAD relaxed them, and then, with every mass set to 25 u, melted the middle of the stack at 5000 K, held it at 3200 K for 4.5 ps, cooled it to 1400 K in 9 ps and then to 100 K, and relaxed it. r²SCAN at 500 eV (PAW, Γ point, dipole correction) then relaxed it for up to 12 steps, towards 0.12 eV/Å. Atoms tagged 0 stayed where the potentials put them, and those tagged 2 moved as one body. The undoped stacks' and crystalline oxides' values were calculated beforehand in the DFT code, with the same PAW files. A threshold shift is the vacuum step of a blank, which is the same stack with a layer of HfO₂, less this stack's.", "check_against_measurements": "This method missed its check: for six elements, differences between mean shifts were 0.32 V off, where 0.25 was allowed and predicting no change gives 0.44. That supports a large change's direction, and not its size. The other quantities are unchecked. No measured shift was compared for Li. No measured shift was compared for Th.", "limits": "There is no silicon channel, gate metal or fixed charge, and the layer was put at the interface by hand. The potentials have no explicit long-range electrostatics. PET-MAD's energies favour large dipoles more than r²SCAN's do, so it probably exaggerates differences between layers. The slab's free faces can set its gap. The melt's height is fixed by an assumed volume for each oxide, which the added thickness mostly repeats.", "note": "This is one small glass. Its step scatters from glass to glass by 0.6 to 1.2 V, depending on the layer, so only the mean of many is a prediction. A state's shares are as the DFT code divides it among the atoms, and another division would give other shares.", "zero_of_the_shifts": "The blank only adds HfO₂ to HfO₂, which should shift nothing, yet its vacuum step lies 0.26 ± 0.05 V from that of the stack with no layer, for an unknown cause. So the zero of these shifts is unsure by about that much, and those from the blank were mostly more negative than the measured ones.", "threshold_shift_of_all_cells_V": {"mean": -0.895, "standard_error": 0.072, "cells": 128, "mean_from_the_stack_with_no_layer": -0.631}, "r2SCAN": {"vacuum_step_hafnia_less_silica_eV": -1.077, "slab_gap_eV": 4.172, "highest_filled_state_shares": {"O": 0.95, "Si": 0.02, "Hf": 0.03, "Li": 0.0, "Th": 0.0}, "lowest_empty_state_shares": {"O": 0.4, "Si": 0.0, "Hf": 0.6, "Li": 0.0, "Th": 0.0}, "threshold_shift_V": -0.545, "largest_force_left_eV_per_angstrom": 0.05, "dopants": {"Li": {"effective_coordination_number": 3.29, "oxygen_bond_angstrom": 1.996, "share_of_its_oxygens_on_Si": 0.48, "share_of_its_oxygens_on_Hf": 0.71}, "Th": {"effective_coordination_number": 4.86, "oxygen_bond_angstrom": 2.307, "share_of_its_oxygens_on_Si": 0.64, "share_of_its_oxygens_on_Hf": 0.55}}, "Si_O_Si_bridges": 42, "oxygens_on_one_Si": 12, "O_O_bonds": 0}, "structure_from_the_learned_potentials": {"cell_angstrom": [10.5, 10.5, 28.0], "elements": "O Si O Si O O O Si Si Si Si O O O O O O O Si O O O O O O O O Si Si O O O Si Si Si Si O O O O O Si O Si Si O O Si O O O Si Si Si O O Si O O O O O O O O O O Si Si O O Si O O O O Hf O Hf O Hf O O O O O O O Hf O O O O Hf O Hf Hf Hf Hf Hf O O O O O O O O Hf Hf O O O O O O O O Hf Hf O O Hf O Hf O O Hf O Hf O Hf O O Hf O Hf O Hf Hf O Hf O O O Li Li O O Th Th Li O O Li O Li Li O", "tags": "111000110111011110001100110111010010110011110001111000000001000001000001122112111111121221121221221122221211112111222112122222222112112122121122111111111111111", "positions_angstrom": [[8.808, 4.8, 13.615], [2.123, 5.16, 14.45], [6.161, 2.546, 9.751], [8.991, 2.382, 6.442], [5.299, 9.043, 7.341], [9.316, 6.219, 5.356], [2.136, 0.527, 13.11], [8.602, 0.824, 11.752], [4.609, 7.704, 7.924], [0.653, 5.167, 10.373], [3.026, 0.126, 14.437], [1.798, 0.164, 10.51], [9.418, 9.768, 7.703], [10.201, 0.733, 12.082], [6.967, 5.622, 9.817], [5.392, 6.134, 11.878], [4.247, 5.133, 9.776], [3.86, 3.095, 8.229], [1.38, 1.75, 6.801], [6.755, 5.609, 5.348], [0.256, 4.512, 11.805], [4.994, 7.581, 9.538], [10.026, 8.776, 5.355], [5.055, 3.831, 6.089], [5.481, 0.618, 11.426], [8.491, 1.355, 10.199], [8.08, 2.36, 7.796], [5.475, 6.147, 10.281], [10.053, 5.503, 12.898], [1.287, 6.655, 10.655], [10.437, 7.407, 7.554], [7.83, 9.928, 11.95], [5.292, 5.45, 6.022], [2.692, 6.386, 6.373], [2.737, 1.035, 9.537], [8.342, 5.941, 8.982], [5.248, 3.22, 12.142], [9.722, 5.396, 9.628], [0.071, 2.704, 6.714], [8.96, 0.892, 5.737], [1.793, 4.264, 9.68], [1.144, 0.002, 11.986], [7.786, 1.804, 12.811], [0.287, 7.796, 11.277], [9.948, 10.167, 6.205], [8.339, 5.241, 7.541], [8.464, 3.611, 5.523], [7.368, 1.67, 9.088], [9.708, 6.926, 12.153], [0.982, 8.878, 12.234], [5.561, 8.762, 12.94], [4.161, 2.634, 6.707], [5.199, 0.071, 7.856], [8.218, 5.172, 5.922], [0.951, 0.298, 6.203], [2.693, 2.35, 6.035], [10.4, 7.28, 5.923], [2.547, 5.174, 7.466], [3.906, 0.121, 8.834], [10.224, 8.635, 10.007], [8.208, 7.57, 8.822], [5.4, 6.366, 7.389], [3.919, 6.022, 5.339], [6.625, 0.3, 8.564], [1.715, 1.569, 8.364], [3.53, 2.115, 10.486], [4.995, 1.237, 6.73], [9.597, 8.398, 8.553], [3.162, 4.442, 8.794], [3.12, 7.67, 7.267], [1.366, 6.71, 5.521], [5.114, 2.099, 10.967], [3.036, 6.414, 18.563], [1.853, 9.726, 22.657], [1.854, 6.228, 22.661], [2.557, 6.261, 15.62], [4.196, 4.584, 18.56], [1.851, 2.725, 22.658], [6.583, 9.733, 16.864], [0.235, 6.153, 19.025], [6.614, 2.669, 17.274], [3.052, 9.503, 18.19], [2.269, 0.841, 15.684], [5.563, 6.248, 18.909], [2.588, 4.115, 17.561], [4.258, 4.478, 20.648], [8.259, 6.207, 18.594], [9.508, 4.484, 20.647], [3.004, 7.977, 22.233], [7.92, 8.228, 17.249], [10.324, 9.788, 18.84], [9.511, 7.976, 20.648], [5.491, 4.45, 17.063], [3.0, 0.976, 22.23], [6.779, 0.979, 20.844], [1.48, 5.932, 17.379], [0.418, 9.726, 21.128], [5.669, 6.228, 21.132], [4.272, 8.023, 18.518], [9.565, 7.876, 18.392], [9.504, 0.982, 20.645], [1.533, 4.478, 20.843], [9.544, 9.73, 22.596], [9.542, 2.73, 22.598], [8.058, 2.813, 18.708], [9.546, 6.228, 22.603], [5.319, 0.982, 17.012], [7.993, 4.525, 16.765], [4.056, 0.783, 18.544], [9.293, 4.436, 18.476], [6.783, 4.479, 20.842], [3.24, 5.459, 13.336], [0.116, 2.811, 19.041], [7.831, 0.689, 17.45], [4.254, 0.977, 20.648], [7.105, 6.227, 22.661], [4.295, 9.729, 22.605], [4.542, 0.632, 14.192], [6.259, 0.076, 13.312], [8.25, 0.978, 22.229], [5.565, 9.638, 18.972], [4.295, 6.225, 22.601], [8.254, 7.977, 22.232], [1.538, 7.977, 20.842], [3.0, 4.475, 22.232], [7.102, 2.73, 22.659], [6.785, 7.976, 20.844], [5.665, 2.729, 21.131], [7.104, 9.726, 22.658], [9.482, 1.193, 18.498], [2.367, 1.585, 18.141], [5.666, 9.727, 21.132], [0.428, 7.651, 16.918], [10.246, 1.555, 16.666], [0.415, 2.728, 21.128], [6.959, 2.525, 15.294], [8.252, 4.478, 22.231], [1.529, 0.977, 20.841], [1.509, 2.543, 16.595], [0.417, 6.229, 21.132], [5.166, 2.717, 18.963], [6.782, 6.174, 17.114], [4.26, 7.983, 20.65], [4.292, 2.727, 22.6], [1.929, 3.651, 14.916], [1.542, 10.234, 17.408], [6.257, 9.36, 10.879], [0.138, 4.467, 16.899], [5.315, 7.921, 16.73], [4.61, 7.264, 14.091], [6.741, 3.925, 13.692], [1.486, 7.978, 15.227], [0.641, 5.815, 14.065], [3.02, 8.981, 14.623], [9.42, 4.628, 15.494], [6.287, 5.954, 14.964], [8.511, 1.037, 15.51], [3.971, 4.653, 11.858], [7.176, 10.064, 15.044]]}, "structure_after_r2SCAN": {"cell_angstrom": [10.5, 10.5, 28.0], "elements": "O Si O Si O O O Si Si Si Si O O O O O O O Si O O O O O O O O Si Si O O O Si Si Si Si O O O O O Si O Si Si O O Si O O O Si Si Si O O Si O O O O O O O O O O Si Si O O Si O O O O Hf O Hf O Hf O O O O O O O Hf O O O O Hf O Hf Hf Hf Hf Hf O O O O O O O O Hf Hf O O O O O O O O Hf Hf O O Hf O Hf O O Hf O Hf O Hf O O Hf O Hf O Hf Hf O Hf O O O Li Li O O Th Th Li O O Li O Li Li O", "tags": "111000110111011110001100110111010010110011110001111000000001000001000001122112111111121221121221221122221211112111222112122222222112112122121122111111111111111", "positions_angstrom": [[8.85, 4.776, 13.588], [2.186, 5.127, 14.378], [6.162, 2.552, 9.728], [8.991, 2.382, 6.442], [5.299, 9.043, 7.341], [9.316, 6.219, 5.356], [2.186, 0.516, 13.057], [8.635, 0.818, 11.713], [4.609, 7.704, 7.924], [0.662, 5.168, 10.352], [3.074, 0.088, 14.371], [1.808, 0.142, 10.483], [9.418, 9.768, 7.703], [10.232, 0.74, 12.056], [6.966, 5.611, 9.801], [5.416, 6.145, 11.856], [4.253, 5.132, 9.769], [3.86, 3.095, 8.229], [1.38, 1.75, 6.801], [6.755, 5.609, 5.348], [0.277, 4.5, 11.778], [4.989, 7.577, 9.533], [10.026, 8.776, 5.355], [5.055, 3.831, 6.089], [5.517, 0.616, 11.394], [8.516, 1.375, 10.173], [8.08, 2.36, 7.796], [5.482, 6.145, 10.264], [10.087, 5.488, 12.875], [1.302, 6.653, 10.637], [10.437, 7.407, 7.554], [7.878, 9.914, 11.889], [5.292, 5.45, 6.022], [2.692, 6.386, 6.373], [2.742, 1.037, 9.533], [8.342, 5.941, 8.982], [5.274, 3.217, 12.124], [9.725, 5.404, 9.622], [0.071, 2.704, 6.714], [8.96, 0.892, 5.737], [1.791, 4.253, 9.662], [1.165, -0.008, 11.961], [7.81, 1.785, 12.769], [0.297, 7.789, 11.266], [9.948, 10.167, 6.205], [8.339, 5.241, 7.541], [8.464, 3.611, 5.523], [7.369, 1.667, 9.082], [9.724, 6.91, 12.14], [0.983, 8.874, 12.223], [5.621, 8.774, 12.85], [4.161, 2.634, 6.707], [5.199, 0.071, 7.856], [8.218, 5.172, 5.922], [0.951, 0.298, 6.203], [2.693, 2.35, 6.035], [10.4, 7.28, 5.923], [2.547, 5.174, 7.466], [3.906, 0.121, 8.834], [10.232, 8.628, 10.0], [8.208, 7.57, 8.822], [5.4, 6.366, 7.389], [3.919, 6.022, 5.339], [6.625, 0.3, 8.564], [1.715, 1.569, 8.364], [3.54, 2.112, 10.48], [4.995, 1.237, 6.73], [9.597, 8.398, 8.553], [3.162, 4.442, 8.794], [3.12, 7.67, 7.267], [1.366, 6.71, 5.521], [5.129, 2.096, 10.954], [3.13, 6.348, 18.471], [1.942, 9.657, 22.556], [1.943, 6.159, 22.561], [2.631, 6.217, 15.55], [4.295, 4.518, 18.458], [1.941, 2.657, 22.557], [6.658, 9.655, 16.776], [0.322, 6.089, 18.93], [6.695, 2.569, 17.213], [3.137, 9.436, 18.095], [2.315, 0.788, 15.619], [5.657, 6.181, 18.803], [2.681, 4.058, 17.477], [4.348, 4.409, 20.547], [8.349, 6.139, 18.506], [9.597, 4.415, 20.546], [3.093, 7.908, 22.132], [7.997, 8.14, 17.144], [10.416, 9.713, 18.742], [9.601, 7.907, 20.547], [5.582, 4.359, 16.963], [3.09, 0.908, 22.129], [6.868, 0.91, 20.744], [1.571, 5.866, 17.301], [0.507, 9.657, 21.027], [5.758, 6.159, 21.031], [4.354, 7.958, 18.417], [9.652, 7.807, 18.284], [9.594, 0.914, 20.544], [1.622, 4.409, 20.742], [9.634, 9.661, 22.495], [9.632, 2.662, 22.497], [8.155, 2.745, 18.615], [9.635, 6.159, 22.503], [5.399, 0.897, 16.929], [8.084, 4.474, 16.664], [4.136, 0.712, 18.455], [9.38, 4.368, 18.376], [6.872, 4.41, 20.741], [3.271, 5.46, 13.25], [0.217, 2.746, 18.929], [7.913, 0.584, 17.402], [4.344, 0.909, 20.547], [7.194, 6.159, 22.56], [4.384, 9.66, 22.505], [4.59, 0.608, 14.15], [6.311, 0.074, 13.277], [8.339, 0.91, 22.129], [5.653, 9.561, 18.876], [4.384, 6.156, 22.5], [8.344, 7.908, 22.131], [1.627, 7.908, 20.741], [3.09, 4.407, 22.131], [7.191, 2.661, 22.558], [6.874, 7.908, 20.743], [5.754, 2.66, 21.031], [7.193, 9.658, 22.557], [9.574, 1.114, 18.4], [2.462, 1.529, 18.047], [5.755, 9.658, 21.032], [0.491, 7.568, 16.814], [10.303, 1.503, 16.572], [0.505, 2.659, 21.028], [7.055, 2.404, 15.254], [8.342, 4.41, 22.13], [1.619, 0.908, 20.74], [1.57, 2.506, 16.531], [0.507, 6.16, 21.031], [5.255, 2.645, 18.873], [6.876, 6.117, 17.02], [4.349, 7.914, 20.55], [4.381, 2.658, 22.499], [2.02, 3.612, 14.84], [1.648, 10.192, 17.286], [6.259, 9.317, 10.913], [0.231, 4.402, 16.806], [5.386, 7.865, 16.626], [4.677, 7.257, 14.002], [6.79, 3.874, 13.714], [1.524, 7.913, 15.137], [0.692, 5.786, 14.029], [3.07, 8.943, 14.537], [9.512, 4.586, 15.42], [6.342, 5.905, 14.885], [8.596, 0.985, 15.447], [4.026, 4.633, 11.83], [7.252, 10.006, 14.97]]}, "run_times": ["melt and quench of 2 cells with the learned potential PET-MAD, 64 runs (159 atoms): 2,558 to 6,768 s each on 4 vCPUs (AMD EPYC, Intel Xeon).", "r²SCAN relaxation, 128 runs (159 atoms): 116 to 1,027 s each on 16 vCPUs (AMD EPYC, Intel Xeon).", "HSE06 single point, 4 runs (159 atoms): 545 to 753 s each on 16 vCPUs (Intel Xeon)."]}